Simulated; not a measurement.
{"material": "amorphous B₆₃Si₃₇ at 2.404 g/cm³", "family": "covalent amorphous films", "design": {"base": "Si", "second": "B", "second_percent": 63, "third": null, "third_percent": 0, "fourth": null, "fourth_percent": 0, "packing": 101}, "nominal_atomic_percent": {"B": 63.0, "Si": 37.0}, "method": "One cell of this glass, which learned potentials quenched from the melt and DFT then relaxed. One cell's values scatter about the glass's. Springs hindered gas molecules from forming while it was hot, and where there is Si they also hinder any O from bonding to C or H. The density is an input. So fast a quench leaves far more dangling bonds than a real film has, and the composition may really crystallise or unmix. VASP then calculated the cells in r²SCAN+rVV10 at one k-point, without spin. A cell counts as relaxed if no force is over 0.15 eV/Å. A learned potential proposes how the ions follow a strain or a field, and directions in which it slides are pinned. That can leave one cell's modulus a fifth too high. The moduli are Voigt's averages, an upper bound. Neighbours are counted within 0.4 Å of the sum of their covalent radii but not across four-membered rings, and their means are over the atoms other than hydrogen. The mean bond length averages each kind of bond's median, and leaves out bonds to hydrogen. The formation energy is from the elements' crystals and molecules, whose runs had their own cutoff and k-meshes, with no correction. The electrons' responses are plain r²SCAN's. The spectrum is of independent electrons on a finer mesh, with the empty bands raised by HSE06's shift. The index is at 633 nm, from ε∞ in a finite field, with that spectrum's dispersion. A defect's absorption can pull a cell's index below √ε∞.", "check_against_measurements": {"summary": "Against measurements on deposited films, at their measured densities, this method's mean error, and its root-mean-square error in a change, were: Young's modulus 15% high and 31% (9 cases, and 4 with no value); index 31% high and 76% (10 cases, and 7 with no value); dielectric constant κ 4% low and 23% (13 cases, and 1 with no value). Over amorphous materials of all sorts, they were 1% high and 2% for 50 bond lengths, and 1% high and 13% for 53 coordination numbers. The index did no better than predicting no change. No formation energy or thermal conductivity was compared.", "properties": {"Young's modulus": {"bar": "missed, with an error in a change of 31%, against a bar of 22% and 143% for predicting no change", "least_change_taken_as_resolved": "37%"}, "dielectric constant κ": {"bar": "missed, with an error in a change of 23%, against a bar of 15% and 40% for predicting no change", "least_change_taken_as_resolved": "27%"}, "mean bond length": {"bar": "missed, with an error in a change of 2.7% among films, against a bar of 2% and 22% for predicting no change", "least_change_taken_as_resolved": "4%"}, "mean coordination number": {"bar": "missed, with an error in a change of 13% (15% among films), against a bar of 10% and 69% for predicting no change", "least_change_taken_as_resolved": "17%"}}, "failed": {"refractive index": "an error in a change of 76%, against a bar of 3.5% and 18% for predicting no change"}}, "atoms_in_the_cell": {"B": 62, "Si": 37}, "density_g_per_cm3": 2.404, "youngs_modulus_gpa": 208.48, "mean_coordination": 5.232, "mean_bond_length_angstrom": 1.966, "formation_energy_ev_per_atom": 0.246, "pressure_gpa": -3.83, "bulk_modulus_gpa": 109.558, "shear_modulus_gpa": 88.127, "electronic_dielectric_constant": 19.038, "hse06_gap_between_levels_at_gamma_ev": 0.763, "failures": [], "structure_from_the_learned_potential": {"cubic_cell_side_angstrom": 10.569, "positions_angstrom": {"B": [[8.083, 1.181, 9.014], [0.161, 6.716, 2.105], [3.412, 8.136, 6.757], [4.884, 7.154, 10.508], [0.362, 1.811, 8.284], [6.823, 6.897, 2.259], [3.003, 1.869, 5.277], [6.639, 7.443, 9.966], [4.959, 9.205, 2.21], [4.395, 4.856, 4.466], [10.059, 5.133, 1.437], [9.467, 2.217, 9.056], [6.239, 6.343, 0.691], [7.785, 7.244, 0.772], [5.968, 3.968, 4.312], [0.397, 0.409, 7.241], [1.647, 7.208, 1.14], [8.383, 9.959, 9.837], [0.954, 4.512, 0.657], [9.376, 6.541, 0.741], [3.028, 3.559, 4.579], [0.404, 9.276, 8.222], [10.002, 10.185, 0.217], [2.514, 8.744, 5.402], [3.755, 4.677, 6.05], [4.139, 1.81, 6.784], [9.595, 9.933, 7.155], [2.34, 5.429, 1.249], [9.071, 8.823, 8.443], [0.217, 7.255, 0.058], [0.976, 9.909, 9.921], [4.451, 0.946, 4.878], [1.551, 6.049, 10.367], [6.581, 9.829, 1.961], [5.636, 4.489, 6.071], [5.696, 2.089, 4.082], [7.748, 8.534, 1.965], [5.77, 1.331, 5.971], [9.115, 1.037, 10.42], [5.481, 9.935, 0.61], [4.416, 3.633, 7.257], [6.316, 8.392, 3.007], [5.038, 7.349, 1.998], [7.162, 9.122, 0.205], [0.956, 5.059, 2.36], [1.956, 6.443, 2.612], [8.106, 10.291, 7.977], [5.787, 2.656, 7.131], [6.642, 2.866, 5.568], [10.421, 5.515, 10.307], [3.823, 2.014, 3.698], [0.359, 1.148, 10.03], [2.987, 3.15, 6.394], [9.245, 1.229, 7.489], [1.415, 0.444, 8.677], [4.514, 3.542, 3.395], [1.45, 9.651, 4.474], [10.25, 8.741, 9.812], [0.891, 8.159, 5.082], [4.291, 8.639, 0.715], [4.015, 8.02, 5.087], [5.435, 8.724, 9.9]], "Si": [[9.566, 9.511, 2.244], [1.603, 3.362, 7.842], [8.709, 1.9, 1.624], [1.27, 7.844, 7.031], [3.391, 1.938, 1.611], [10.143, 4.22, 5.52], [7.882, 6.958, 8.399], [1.338, 10.165, 2.556], [6.82, 6.283, 6.353], [3.393, 6.096, 9.525], [8.682, 5.927, 4.964], [0.501, 5.382, 7.351], [6.981, 0.992, 2.894], [1.265, 2.48, 0.679], [6.383, 4.303, 0.289], [4.145, 4.188, 1.324], [9.9, 9.493, 5.194], [8.654, 2.386, 5.856], [4.77, 1.113, 10.377], [1.148, 3.797, 3.871], [4.638, 9.266, 8.057], [1.527, 0.619, 5.614], [2.305, 9.067, 0.692], [9.298, 4.826, 8.832], [4.075, 9.713, 3.991], [6.422, 2.405, 9.116], [9.054, 0.819, 3.997], [6.446, 10.096, 6.74], [0.396, 1.791, 2.798], [3.778, 6.638, 3.556], [6.057, 8.277, 5.125], [3.582, 3.838, 9.116], [3.459, 0.68, 8.404], [10.095, 7.413, 3.89], [7.256, 5.198, 3.348], [3.144, 6.193, 7.216], [8.357, 4.126, 1.687]]}}, "structure_relaxed_by_dft": {"cubic_cell_side_angstrom": 10.569, "positions_angstrom": {"B": [[8.097, 1.161, 9.026], [0.287, 6.805, 2.254], [3.401, 8.307, 6.731], [4.803, 7.233, 10.478], [0.414, 1.821, 8.311], [6.786, 6.83, 2.154], [3.099, 1.837, 5.378], [6.503, 7.473, 9.889], [5.03, 9.218, 2.204], [4.371, 4.841, 4.414], [10.117, 5.342, 1.386], [9.498, 2.153, 9.089], [6.104, 6.343, 0.592], [7.67, 7.14, 0.598], [5.992, 3.929, 4.252], [0.479, 0.298, 7.316], [1.652, 7.246, 1.177], [8.349, 9.944, 9.814], [0.959, 4.537, 0.668], [8.992, 6.031, 0.2], [3.044, 3.528, 4.588], [0.295, 9.055, 8.256], [10.062, 10.246, 10.536], [2.64, 9.013, 5.288], [3.788, 4.715, 6.052], [4.171, 1.963, 6.962], [9.655, 9.889, 7.167], [2.345, 5.448, 1.288], [9.004, 8.78, 8.441], [0.127, 7.191, 0.264], [1.049, 9.781, 9.783], [4.576, 0.928, 4.811], [1.574, 6.101, 10.387], [6.685, 9.781, 1.911], [5.606, 4.565, 5.977], [5.691, 2.125, 4.004], [7.758, 8.368, 1.843], [5.678, 1.334, 6.076], [9.157, 1.029, 10.454], [5.501, 9.959, 0.632], [4.461, 3.733, 7.299], [6.37, 8.334, 2.949], [5.013, 7.367, 1.964], [7.142, 9.107, 0.181], [0.917, 5.092, 2.41], [1.989, 6.462, 2.644], [8.118, 10.265, 7.978], [5.796, 2.626, 7.181], [6.608, 2.934, 5.609], [10.558, 5.513, 10.195], [3.845, 1.967, 3.729], [0.368, 1.249, 10.007], [3.001, 3.175, 6.429], [9.211, 1.192, 7.555], [1.512, 0.604, 8.804], [4.484, 3.513, 3.367], [1.346, 9.658, 4.406], [10.253, 8.686, 9.891], [0.99, 8.192, 5.165], [4.276, 8.698, 0.739], [4.024, 7.989, 5.083], [5.375, 8.789, 9.889]], "Si": [[9.632, 8.7, 2.444], [1.633, 3.403, 7.88], [8.771, 2.015, 1.588], [1.268, 7.71, 7.068], [3.406, 1.972, 1.685], [10.143, 4.177, 5.628], [7.734, 7.012, 8.334], [1.037, 10.136, 2.458], [6.812, 6.311, 6.259], [3.358, 6.234, 9.457], [8.649, 5.762, 4.918], [0.423, 5.344, 7.5], [7.054, 1.009, 2.844], [1.258, 2.516, 0.747], [6.245, 4.334, 0.147], [4.067, 4.21, 1.216], [9.964, 9.577, 5.131], [8.604, 2.419, 5.972], [4.844, 1.163, 10.524], [1.121, 3.765, 3.907], [4.584, 9.392, 8.086], [1.777, 0.435, 5.792], [2.295, 9.087, 0.687], [9.065, 4.863, 8.89], [4.294, 9.71, 4.015], [6.457, 2.385, 9.15], [8.994, 0.965, 4.154], [6.437, 10.115, 6.769], [0.27, 1.799, 2.835], [3.803, 6.623, 3.537], [6.141, 8.33, 5.072], [3.631, 3.98, 9.183], [3.493, 0.844, 8.547], [10.194, 7.247, 4.174], [7.257, 5.148, 3.228], [3.315, 6.364, 7.132], [8.305, 4.246, 1.424]]}}, "run_times": ["melt and quenches on learned NEPs in LAMMPS, and an anneal on PET-MAD-S 1.6, 6 runs (98 to 102 atoms): 5,858 to 9,469 s each on 4 vCPUs (AMD EPYC).", "r²SCAN+rVV10 relaxation in VASP, 6 runs (98 to 102 atoms): 358 to 860 s each on 16 vCPUs (AMD EPYC, Intel Xeon).", "r²SCAN response to a field in VASP, 2 runs (98 to 99 atoms): 549 to 1,470 s each on 16 vCPUs (AMD EPYC, Intel Xeon).", "r²SCAN+rVV10 force constants in VASP, 2 runs (98 to 99 atoms): 445 to 570 s each on 16 vCPUs (AMD EPYC).", "r²SCAN+rVV10 elastic constants in VASP, 6 runs (98 to 102 atoms): 539 to 2,158 s each on 16 vCPUs (AMD EPYC, Intel Xeon).", "HSE06 levels in VASP, 4 runs (98 to 102 atoms): 39 to 63 s each on 16 vCPUs (AMD EPYC, Intel Xeon).", "r²SCAN optical spectrum in VASP, 4 runs (98 to 102 atoms): 217 to 292 s each on 16 vCPUs (AMD EPYC, Intel Xeon).", "r²SCAN response to a field in VASP, with no result, 2 runs: 24 to 44 s each on 16 vCPUs (AMD EPYC, Intel Xeon)."]}